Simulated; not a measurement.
{"formula": "Ti2SnC", "space_group": "P6_3/mmc", "property": "relaxed structure and ground state", "method": {"name": "revPBE+D3", "program": "dft", "in_general": "The crystal is relaxed with density functional theory in a plane-wave PAW code, using revPBE+D3, with spin. That is revPBE, a GGA functional, with the D3(BJ) correction for dispersion forces. DFT starts from a learned potential's guess (PET-MAD or PET-OMat) where that lies near the starting structure, and from the starting structure too where the guess goes far. A few collinear magnetic orders are tried wherever a moment survives, and the relaxation keeps the starting symmetry unless such an order lowers it. All this is at 0 K, for perfectly ordered crystals, without zero-point energy, spin–orbit coupling or a Hubbard U."}, "structure": {"cell": {"a": 3.114, "c": 13.551}, "sites": [["Ti", "4f", "1/3", "2/3", 0.5821], ["Sn", "2c", "1/3", "2/3", 0.25], ["C", "2a", 0, 0, 0]], "relaxed_in": "revPBE+D3", "starting_structure": "a calculated one from the Materials Project", "before_relaxation": {"space_group": "P6_3/mmc", "cell": {"a": 3.17, "c": 13.695}, "sites": [["Ti", "4f", "1/3", "2/3", 0.5813], ["Sn", "2c", "1/3", "2/3", 0.25], ["C", "2a", 0, 0, 0]]}}, "values": {"volume_Å3_per_atom": 14.22, "density_g_per_cm3": 6.61, "formation_energy_eV_per_atom": -0.804, "band_gap_eV": 0.0, "magnetic_order": "none"}, "notes_on_the_results": {"notes": ["Relaxed Ti₂SnC: space group P6_3/mmc, 8 atoms in the primitive cell, 14.22 Å³ per atom, 6.61 g/cm³", "Neighbours: Ti has 3 C at 2.11 Å, 9 Ti (3 at 2.86 and 6 at 3.11 Å) and 3 Sn at 2.90 Å. Sn has 6 Ti at 2.90 Å and 6 Sn at 3.11 Å [anticuboctahedron]. C has 6 Ti at 2.11 Å [CTi₆ octahedron, angles 85 to 95°].", "Formation energy: −0.804 eV per atom, from ω-Ti (space group P6/mmm; revPBE+D3 puts this form 19 meV per atom lower than hcp Ti), white Sn (space group I4_1/amd; revPBE+D3 puts this form 96 meV per atom lower than grey Sn) and graphite (space group P6_3/mmc).", "Magnetism: no moments. No lower state came from starting with parallel spins.", "Band gap (revPBE+D3): none, so it is a metal. The density of states at the Fermi level, averaged over about 0.1 eV, is 0.45 per eV per atom."]}, "run_times": {"this_calculation": ["revPBE+D3 single point, 5 runs (8 atoms): from 5 s (363 k-points, light settings) to 10 s (1,024 k-points) on 4 vCPUs (Intel Xeon), summing to 37 s.", "revPBE+D3 relaxation, 2 runs (8 atoms): 11 s (432 k-points, 6 steps) and 12 s (1,024 k-points, 4 steps) on 4 vCPUs (Intel Xeon).", "revPBE+D3 single point with band energies (8 atoms, 507 k-points, bands at 164 k-points): 12 s on 4 vCPUs (Intel Xeon).", "s-dftd3, D3 dispersion energies at several volumes (8 atoms): 1 s on 4 vCPUs (Intel Xeon).", "Together these used 4.9 vCPU-minutes."]}}